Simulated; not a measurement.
{"formula": "NdPtAl", "space_group": "Pnma", "property": "phonon-limited electrical resistivity", "method": {"name": "Harmonic phonons and their coupling to the electrons by linear response in r²SCAN, without spin–orbit coupling, and then the Boltzmann equation, whose result our own script scales to the converged plasma energy", "program": "our DFT code", "known_error": "In our tests it gave 0.35 to 1.6 times the measured resistivities of 37 compounds, and typically 0.85 times, but no crystal in those tests has 4f moments."}, "notes": ["The mesh of phonons stands for a supercell 12 Å wide. The electrons' smearing of 0.4 eV, with which the phonons were calculated, can hide a weak charge-density wave. For the sums over the Fermi surface, the phonons and their coupling were interpolated onto a much denser mesh.", "The resistivity that is given without an axis is the inverse of the conductivity's mean over directions, the mean free path is a mean too, and the plasma energy a root mean square.", "The mean free path isn't scaled to the converged plasma energy, and its convergence with the mesh for the Fermi surface wasn't checked. With an eighth of the points on the mesh for the Fermi surface, the resistivity comes out within 1%, and the wire's differs by under 1%. The full mesh's density of states is within 3% of the converged one. The phonons' own mesh wasn't refined. At q = (0, 0, 0.5), q = (0, 0.5, 0.5), q = (0.5, 0, 0.5) and q = (0.5, 0.5, 0.5) in the reciprocal axes of the cell that is given, where a distortion would double the primitive cell, the phonons are merely interpolated, so an instability there could be missed.", "The 4f moments of Nd, which would scatter the carriers too, are left out. Spin–orbit coupling is left out, which may matter with Pt.", "In our tests on 20 superconductors, λ in r²SCAN was typically 1.5 times the value inferred from experiment.", "The remaining notes are on the crystal's structure and ground state.", "Nd is calculated as trivalent, with its 4f electrons held in the core, so their moment and levels are left out. Its PAW file is pslibrary's, regenerated with an added f projector that was set by agreement with VASP.", "The ground state's values with spin–orbit coupling are our DFT code's without it, plus the changes that VASP finds in r²SCAN, since our DFT code can't add it with our PAW files that hold 4f electrons in the core."], "caution": "The crystal's structure or ground state is in some doubt; see the notes after the results.", "values": {"resistivity_300K_microohm_cm": 62, "resistivity_by_axis_300K_microohm_cm": {"a": 56, "b": 49, "c": 98}, "resistivity_rise_300K_percent_per_K": 0.35, "resistivity_77K_microohm_cm": 12, "resistivity_of_8nm_wire_along_best_of_three_axes_300K_microohm_cm": 64, "current_weighted_mean_free_path_300K_nm": 4.1, "drude_lifetime_300K_fs": 7.4, "electronic_thermal_conductivity_by_wiedemann_franz_300K_W_per_m_K": 12, "plasma_energy_eV": 3.3, "plasma_energy_by_axis_eV": {"a": 3.4, "b": 3.7, "c": 2.6}, "root_mean_square_fermi_speed_1e6_m_per_s": 0.37, "states_of_both_spins_at_fermi_level_per_eV_per_atom": 0.62, "electron_phonon_coupling_lambda": 0.58, "transport_electron_phonon_coupling": 0.57, "phonon_energy_below_which_half_of_the_transport_coupling_lies_meV": 10, "phonon_energy_below_which_half_of_the_resistivity_at_77K_lies_meV": 9.2}, "structure": {"cell": {"a": 7.159, "b": 4.493, "c": 7.804}, "sites": [["Nd", "4c", 0.0305, 0.25, 0.1809], ["Pt", "4c", 0.2831, 0.25, 0.8869], ["Al", "4c", 0.1427, 0.25, 0.5664]], "relaxed_in": "r²SCAN", "starting_structure": "a calculated one from the Materials Project"}, "ground_state": {"method": "r²SCAN", "program": "our DFT code", "energy_above_hull_meV_per_atom": 0, "magnetic_order_without_4f_moments": "none"}, "notes_on_the_results": {"notes": ["In μΩ cm, the resistivity is 1207 times the transport coupling, λ_tr, over the square of the plasma energy in eV, times 0.97 for how fully 300 K excites the phonons, and times 0.98 for the rest: the current favours the states that scatter least, and the bands change within kT of the Fermi level. The rise with temperature and the value at 77 K are by Ziman's formula, which at 77 K lay 10 to 80% above the full Boltzmann equation in our tests.", "The wire is a square one along b, the best of three directions at right angles, whose walls scatter every electron diffusely. Wires in other directions may differ: in our two tests on cubic metals, they gave up to 7% more in NiAl, and about twice as much in ReO₃.", "The remaining notes are on the crystal's structure and ground state.", "Learned potentials relaxed some other structures of this formula and put them higher, and DFT didn't calculate them, so one may still be lower."]}, "run_times": {"this_property": ["Our DFT code, r²SCAN single point (12 atoms, 54 k-points): 8 s on 4 vCPUs (AMD EPYC).", "Our DFT code, r²SCAN single point (12 atoms, 360 k-points): 11 s on 16 vCPUs (AMD EPYC).", "Our DFT code, r²SCAN relaxation (12 atoms, 160 k-points, 4 steps): 11 s on 16 vCPUs (AMD EPYC).", "Our DFT code, r²SCAN DFPT electron–phonon coupling with its ground state, Boltzmann resistivity and Eliashberg equations (12 atoms, 216 k-points, 8-point q-mesh, 4,096-point fine k- and q-mesh): 58 min on 60 vCPUs (Intel Xeon).", "Together these used 58 vCPU-hours."]}}